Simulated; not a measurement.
{"series": "Reduction of M(III) with only water's ligands, at a net charge of +1, to M(II), with no proton", "what_changes": "the element M", "about": "These values are gathered from the members' own records, and the series may have further members that aren't given here. A pair of members is compared in the methods that have both. The methods disagree on it if two put it in opposite orders, each by more than any stated margin, and it's otherwise too close to tell if one is within that margin. Signs are counted likewise. A percentage is null where the mean size is within the margin. Agreement between methods doesn't show that they're right.", "quantities": [{"quantity": "standard potential against the hydrogen electrode, in V, with 12 outer waters", "methods_and_checks": ["Single points in def2-TZVPD and SMD water, with any CCSD(T) in a local approximation (DLPNO) and near its basis limit, on B3LYP-D4's structures and vibrations of the lowest forms that a learned potential proposed, at 25 °C. Any CCSD(T) has ωB97M-V's outer waters. All methods share their arrangements, which scatter by about 6 kJ/mol a solute, so small differences between members may be chance. Against 76 potentials that were measured, or follow from measured constants, ωB97M-V's values with 12 outer waters were 0.20 V off on average (34% of their mean size), with a mean error of +0.12. The other methods' average misses were: PBE0-D3(BJ) 0.19, r²SCAN-D4 0.31, CCSD(T) 0.08 (on 12). Between like-charged cases that differ only in the ion or the ligand, the 104 changes were off by 35% of their measured mean size, and 96% of the 83 of 0.2 V or more had the right sign. Within one oxidation state, the 46 changes were off by 14% of their measured mean size, and 100% of the 35 of 0.2 V or more had the right sign. The check of ωB97M-V, whose marks were 0.3 V, 50% and 85%, was passed."], "members": [{"member": "Cr", "note": "[Cr(OH)₂(H₂O)₄]⁺ + e⁻ ⇌ [Cr(OH)₂(H₂O)₂] + 2 H₂O.", "ωB97M-V": -0.82, "PBE0-D3(BJ)": -0.7, "r²SCAN-D4": -1.19}, {"member": "Mn", "note": "[Mn(OH)₂(H₂O)₄]⁺ + e⁻ ⇌ [Mn(OH)₂(H₂O)₄].", "ωB97M-V": 0.53, "PBE0-D3(BJ)": 0.55, "r²SCAN-D4": 0.03}, {"member": "Fe", "note": "[Fe(OH)₂(H₂O)₄]⁺ + e⁻ ⇌ [Fe(OH)₂(H₂O)₄].", "ωB97M-V": 0.33, "PBE0-D3(BJ)": 0.27, "r²SCAN-D4": -0.28}, {"member": "Co", "note": "[Co(OH)₂(H₂O)₄]⁺ + e⁻ ⇌ [Co(OH)₂(H₂O)₄].", "ωB97M-V": 1.22, "PBE0-D3(BJ)": 1.45, "r²SCAN-D4": 0.55}, {"member": "Ni", "note": "[Ni(OH)₂(H₂O)₄]⁺ + e⁻ ⇌ [Ni(OH)₂(H₂O)₄].", "ωB97M-V": 1.86, "PBE0-D3(BJ)": 1.89, "r²SCAN-D4": 1.2}, {"member": "Cu", "note": "[CuO(H₂O)₄]⁺ + e⁻ ⇌ [Cu(OH)₂(H₂O)₃]. Its record lists a doubt.", "ωB97M-V": 1.99, "PBE0-D3(BJ)": 1.99, "r²SCAN-D4": 1.94}, {"member": "Ru", "note": "[Ru(OH)₂(H₂O)₄]⁺ + e⁻ ⇌ [Ru(OH)₂(H₂O)₄].", "ωB97M-V": -0.59, "PBE0-D3(BJ)": -0.7, "r²SCAN-D4": -1.04}], "agreement": {"margin": 0.05, "all methods": {"on_each_member's_sign": {"agree": 5, "disagree": 1, "too_close_to_tell": 1}, "on_each_pair's_order": {"agree": 20, "disagree": 0, "too_close_to_tell": 1}}, "PBE0-D3(BJ) against ωB97M-V": {"on_each_member's_sign": {"agree": 7, "disagree": 0}, "on_each_pair's_order": {"agree": 20, "disagree": 0, "too_close_to_tell": 1}, "mean_difference": 0.0329, "mean_absolute_difference_as_percent_of_the_mean_size": 7.8, "mean_absolute_difference_in_changes_between_members_as_percent_of_their_mean_size": 9.9}, "r²SCAN-D4 against ωB97M-V": {"on_each_member's_sign": {"agree": 5, "disagree": 1, "too_close_to_tell": 1}, "on_each_pair's_order": {"agree": 21, "disagree": 0}, "mean_difference": -0.473, "mean_absolute_difference_as_percent_of_the_mean_size": 45.1, "mean_absolute_difference_in_changes_between_members_as_percent_of_their_mean_size": 18.3}}}, {"quantity": "standard potential against the hydrogen electrode, in V, with no outer waters", "methods_and_checks": ["Single points in def2-TZVPD and SMD water, with any CCSD(T) in a local approximation (DLPNO) and near its basis limit, on B3LYP-D4's structures and vibrations of the lowest forms that a learned potential proposed, at 25 °C. Each species' form was chosen by ωB97M-V, allowing for outer waters, and so needn't be its lowest without them, or in another method. Against 76 potentials that were measured, or follow from measured constants, ωB97M-V's values with no outer waters were 0.47 V off on average (83% of their mean size), with a mean error of +0.43. The other methods' average misses were: PBE0-D3(BJ) 0.36, r²SCAN-D4 0.27, LC-ωPBE-D3(BJ) 0.44, CCSD(T) 0.29 (on 12). Between like-charged cases that differ only in the ion or the ligand, the 104 changes were off by 29% of their measured mean size, and 99% of the 83 of 0.2 V or more had the right sign. Within one oxidation state, the 46 changes were off by 18% of their measured mean size, and 100% of the 35 of 0.2 V or more had the right sign. The check of ωB97M-V, whose marks were 0.3 V, 50% and 85%, was missed."], "members": [{"member": "Cr", "note": "[Cr(OH)₂(H₂O)₄]⁺ + e⁻ ⇌ [Cr(OH)₂(H₂O)₃] + H₂O.", "ωB97M-V": -0.66, "PBE0-D3(BJ)": -0.81, "r²SCAN-D4": -1.27, "LC-ωPBE-D3(BJ)": -0.71}, {"member": "Mn", "note": "[Mn(OH)₂(H₂O)₄]⁺ + e⁻ ⇌ [Mn(OH)₂(H₂O)₃] + H₂O.", "ωB97M-V": 0.55, "PBE0-D3(BJ)": 0.33, "r²SCAN-D4": -0.19, "LC-ωPBE-D3(BJ)": 0.42}, {"member": "Fe", "note": "[Fe(OH)₂(H₂O)₄]⁺ + e⁻ ⇌ [Fe(OH)₂(H₂O)₃] + H₂O.", "ωB97M-V": 0.5, "PBE0-D3(BJ)": 0.21, "r²SCAN-D4": -0.32, "LC-ωPBE-D3(BJ)": 0.49}, {"member": "Co", "note": "[Co(OH)₂(H₂O)₄]⁺ + e⁻ ⇌ [Co(OH)₂(H₂O)₄].", "ωB97M-V": 1.25, "PBE0-D3(BJ)": 1.23, "r²SCAN-D4": 0.4, "LC-ωPBE-D3(BJ)": 1.08}, {"member": "Ni", "note": "[Ni(OH)₂(H₂O)₄]⁺ + e⁻ ⇌ [Ni(OH)₂(H₂O)₄].", "ωB97M-V": 1.62, "PBE0-D3(BJ)": 1.36, "r²SCAN-D4": 0.75, "LC-ωPBE-D3(BJ)": 1.37}, {"member": "Cu", "note": "[CuO(H₂O)₄]⁺ + e⁻ ⇌ [Cu(OH)₂(H₂O)₃]. Its record lists a doubt.", "ωB97M-V": 1.98, "PBE0-D3(BJ)": 1.76, "r²SCAN-D4": 1.7, "LC-ωPBE-D3(BJ)": 1.77}, {"member": "Ru", "note": "[Ru(OH)₂(H₂O)₄]⁺ + e⁻ ⇌ [Ru(OH)₂(H₂O)₄].", "ωB97M-V": -0.65, "PBE0-D3(BJ)": -1.0, "r²SCAN-D4": -1.25, "LC-ωPBE-D3(BJ)": -0.98}], "agreement": {"margin": 0.05, "all methods": {"on_each_member's_sign": {"agree": 5, "disagree": 2}, "on_each_pair's_order": {"agree": 19, "disagree": 1, "too_close_to_tell": 1}}, "PBE0-D3(BJ) against ωB97M-V": {"on_each_member's_sign": {"agree": 7, "disagree": 0}, "on_each_pair's_order": {"agree": 19, "disagree": 0, "too_close_to_tell": 2}, "mean_difference": -0.216, "mean_absolute_difference_as_percent_of_the_mean_size": 20.9, "mean_absolute_difference_in_changes_between_members_as_percent_of_their_mean_size": 9.9}, "r²SCAN-D4 against ωB97M-V": {"on_each_member's_sign": {"agree": 5, "disagree": 2}, "on_each_pair's_order": {"agree": 19, "disagree": 0, "too_close_to_tell": 2}, "mean_difference": -0.681, "mean_absolute_difference_as_percent_of_the_mean_size": 66.2, "mean_absolute_difference_in_changes_between_members_as_percent_of_their_mean_size": 18.8}, "LC-ωPBE-D3(BJ) against ωB97M-V": {"on_each_member's_sign": {"agree": 7, "disagree": 0}, "on_each_pair's_order": {"agree": 19, "disagree": 0, "too_close_to_tell": 2}, "mean_difference": -0.164, "mean_absolute_difference_as_percent_of_the_mean_size": 16.0, "mean_absolute_difference_in_changes_between_members_as_percent_of_their_mean_size": 10.9}}}]}